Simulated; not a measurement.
{"formula": "Na3U2TaN6", "space_group": "C2/m", "property": "electric field gradients and quadrupole couplings", "method": {"name": "r²SCAN", "program": "dft", "known_error": "In our tests on 74 crystals, none a known magnet or with a U, 83 quadrupole couplings lay typically 10% from the measured ones, but small ones can be far off, and in four salts with nearly degenerate d orbitals Fe's Mössbauer splittings were mostly 1.6 to 3 times too large."}, "notes": ["The gradients are for atoms at rest. Vzz is the tensor's principal value of largest size. A coupling is the size of eQVzz/h, for the isotope's tabulated quadrupole moment Q (Stone, IAEA, INDC(NDS)-0833, 2021). A site's number counts its element's sites in the structure's order.", "Spin–orbit coupling is left out, which can move the gradients at and beside U and Ta. In our tests it moved some heavy elements' by next to nothing, and Bi's in Bi₂Se₃ by over half.", "The gradients are those of the magnetic state, whose order, uneven filling of the orbitals or slight distortion can give a site a gradient or an asymmetry that the structure's symmetry forbids. Where it makes a site's atoms differ, the largest is given. An NQR line leaves out the hyperfine field of that order, which would split it.", "The remaining notes are on the crystal's structure and ground state.", "A partly filled 5f shell has several states in r²SCAN, and a calculation can end in one that is up to 0.1 eV per atom above the lowest, with another gap and another ranking of the magnetic orders. In our tests against measurement, r²SCAN bound U₂N₃ too strongly, by 0.12 to 0.15 eV per atom, though it had UN's formation energy right.", "The ground state's moments on uranium are the spins alone, without the orbital moments that spin–orbit coupling brings. The real moments on uranium, and their order, may be quite different, or they may vanish.", "r²SCAN puts the filled 5f levels of uranium too high and the empty ones too low, so the real gap may be much wider than r²SCAN's.", "r²SCAN can choose the wrong magnetic order, or give one to a crystal that really has none."], "caution": "Some of these results are doubtful; see the notes after them.", "structure": {"cell": {"a": 5.838, "b": 10.119, "c": 5.974, "beta": 108.85}, "sites": [["Na", "2a", 0, 0, 0], ["Na", "4g", 0, 0.3396, 0], ["U", "4h", 0, 0.1668, 0.5], ["Ta", "2d", 0, 0.5, 0.5], ["N", "4i", 0.2436, 0, 0.6877], ["N", "8j", 0.2213, 0.341, 0.6883]], "relaxed_in": "r²SCAN", "starting_structure": "a calculated one from the Alexandria database"}, "values": {"sites": {"Na1": {"Vzz_1e21_V_per_m2": -0.81, "asymmetry": 0.39, "Vzz_axis": "at 40° to its shortest bond (to N)", "isotope": "23Na", "quadrupole_coupling_size_MHz": 2.05, "highest_NQR_line_MHz": 1.05}, "Na2": {"Vzz_1e21_V_per_m2": -0.78, "asymmetry": 0.19, "Vzz_axis": "at 53° to its shortest bond (to N)", "isotope": "23Na", "quadrupole_coupling_size_MHz": 1.97, "highest_NQR_line_MHz": 0.991}, "U": {"Vzz_1e21_V_per_m2": null}, "Ta": {"Vzz_1e21_V_per_m2": 18.0, "asymmetry": 0.0, "isotope": "181Ta", "quadrupole_coupling_size_MHz": 1378, "highest_NQR_line_MHz": 295}, "N1": {"Vzz_1e21_V_per_m2": 1.32, "asymmetry": 0.89, "isotope": "14N", "quadrupole_coupling_size_MHz": 0.654, "highest_NQR_line_MHz": 0.635}, "N2": {"Vzz_1e21_V_per_m2": 1.41, "asymmetry": 0.85, "isotope": "14N", "quadrupole_coupling_size_MHz": 0.699, "highest_NQR_line_MHz": 0.673}}}, "ground_state": {"method": "r²SCAN", "program": "dft", "energy_above_hull_meV_per_atom": 10, "magnetic_order": "antiferromagnetic"}, "notes_on_the_results": {"notes": ["In 10²¹ V/m², Vzz comes out as +65.6 (asymmetry 0.01) at U. That isn't given as a value, since the f shell may be partly filled, and this calculation can't be relied on for which of its orbitals are filled.", "Where the asymmetry is near 1, Vzz's sign and axis say little."]}, "run_times": {"this_property": ["r²SCAN single point with electric field gradients (12 atoms, 240 k-points, spin-polarised): 52 s on 16 vCPUs (Intel Xeon)."]}}